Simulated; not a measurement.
{"material": "amorphous SiO₂/largely crystalline HfO₂ with an oxide layer of 50% Ga and 50% Sc, at 3.6×10¹⁴ cations/cm²", "family": "thinner and thicker dipole layers between amorphous silica and largely crystalline hafnia", "design": {"dopant": "Sc", "codopant": "Ga", "share": 50, "cations": 4}, "added_cations_1e14_per_cm2": {"Ga": 1.81, "Sc": 1.81}, "method": "Learned potentials made this structure. NEP89 quenched the two films, and PET-MAD relaxed them, and then, with every mass set to 25 u, melted the middle of the stack at 5000 K, held it at 3200 K for 4.5 ps, cooled it to 1400 K in 9 ps and then to 100 K, and relaxed it. r²SCAN at 500 eV (PAW, Γ point, dipole correction) then relaxed it for up to 12 steps, towards 0.12 eV/Å. Atoms tagged 0 stayed where the potentials put them, and those tagged 2 moved as one body. The undoped stacks' and crystalline oxides' values were calculated beforehand in the DFT code, with the same PAW files. A threshold shift is the vacuum step of a blank, which is the same stack with a layer of HfO₂, less this stack's. The blank's layer has as many cations as this one. What HSE06 adds to the blank is taken from a blank with eight. No cell was tested for whether bonds still join the silica to the hafnia.", "check_against_measurements": "At this dose the method failed its check. With La, Al and Y, mean shifts from the blank were 0.165 V off, where predicting no shift gives 0.166, though the three came out in the measured order. From the stack with no layer, which wasn't the check's zero, they were 0.05 V off. The measured values were interpolated or scaled from other doses, and the other elements and quantities are unchecked at this one. No measured shift was compared for Ga. Measured with Sc alone, in other stacks: −0.05 V for a whole film of its oxide, with fixed charge taken out (Adachi et al., ECS Transactions 11(4), 157, 2007).", "limits": "There is no silicon channel, gate metal or fixed charge, and the layer was put at the interface by hand. The potentials have no explicit long-range electrostatics. PET-MAD's energies favour large dipoles more than r²SCAN's do, so it probably exaggerates differences between layers. The slab's free faces can set its gap. The melt's height is fixed by an assumed volume for each oxide, which the added thickness mostly repeats.", "note": "This is one small glass. Its step scatters from glass to glass by 0.6 to 1.2 V, depending on the layer, so only the mean of many is a prediction. A state's shares are as the DFT code divides it among the atoms, and another division would give other shares.", "zero_of_the_shifts": "The blank only adds HfO₂ to HfO₂, which should shift nothing, yet its vacuum step lies 0.21 ± 0.05 V from that of the stack with no layer, for an unknown cause. So the zero of these shifts is unsure by about that much, and those from the blank were mostly more negative than the measured ones. This layer's mean shift is negative from the blank and positive from the stack with no layer, so the calculation doesn't show which way it moves a threshold.", "threshold_shift_of_all_cells_V": {"mean": -0.055, "standard_error": 0.077, "cells": 127, "mean_from_the_stack_with_no_layer": 0.153}, "r2SCAN": {"vacuum_step_hafnia_less_silica_eV": -1.24, "slab_gap_eV": 4.247, "highest_filled_state_shares": {"O": 0.91, "Si": 0.01, "Hf": 0.02, "Sc": 0.07, "Ga": 0.0}, "lowest_empty_state_shares": {"O": 0.51, "Si": 0.04, "Hf": 0.17, "Sc": 0.08, "Ga": 0.2}, "threshold_shift_V": -0.157, "largest_force_left_eV_per_angstrom": 0.665, "dopants": {"Ga": {"effective_coordination_number": 4.43, "oxygen_bond_angstrom": 1.929, "share_of_its_oxygens_on_Si": 0.62, "share_of_its_oxygens_on_Hf": 0.5}, "Sc": {"effective_coordination_number": 3.6, "oxygen_bond_angstrom": 2.03, "share_of_its_oxygens_on_Si": 0.43, "share_of_its_oxygens_on_Hf": 0.43}}, "Si_O_Si_bridges": 44, "oxygens_on_one_Si": 8, "O_O_bonds": 0}, "structure_from_the_learned_potentials": {"cell_angstrom": [10.5, 10.5, 28.0], "elements": "O Si Si Si O O O Si O O O Si Si O Si O Si Si Si O Si O O Si O O O Si Si O O O O O Si O O Si O O Si O O O O Si O O Si O O O O Si O Si O O O Si Si O O Si O O O O O O O O O O O O O O O Hf O O O Hf O O O Hf O O Hf O Hf O O O O Hf O O O Hf O O Hf O O Hf Hf Hf O O O Hf O Hf O O O O O Hf Hf Hf Hf O O O Hf Hf O O Hf O O O Hf Hf Hf O Hf O O O Sc O O Ga Sc O Ga O O O", "tags": "0011110000011011100100011010011000111010011111001101010011111000110111101221211111121212122121112112222112212112212122121212211112221222112122211111111111", "positions_angstrom": [[3.377, 3.662, 6.128], [4.443, 4.417, 7.112], [7.17, 6.558, 9.295], [4.507, 1.225, 12.705], [7.828, 6.863, 12.742], [1.271, 0.499, 14.749], [4.053, 10.207, 8.577], [3.452, 9.07, 7.574], [10.32, 10.194, 5.942], [0.429, 7.787, 7.225], [9.6, 4.135, 7.44], [3.755, 8.949, 12.323], [4.827, 10.383, 10.018], [0.727, 4.237, 5.484], [4.735, 6.535, 13.805], [4.419, 1.098, 11.065], [0.909, 7.654, 11.682], [1.226, 7.245, 8.573], [0.24, 4.218, 8.558], [1.046, 6.223, 12.49], [5.361, 7.169, 7.056], [0.87, 9.965, 8.396], [9.397, 2.346, 5.451], [8.402, 7.938, 11.709], [0.786, 1.288, 10.223], [4.699, 8.564, 6.67], [7.804, 1.597, 11.612], [9.644, 3.925, 5.853], [10.428, 0.563, 9.072], [2.208, 8.498, 12.189], [9.049, 0.055, 9.771], [4.219, 6.012, 6.989], [7.773, 5.666, 8.084], [6.551, 6.678, 6.064], [0.799, 2.739, 10.98], [4.981, 3.546, 11.031], [10.324, 3.69, 10.026], [0.819, 9.331, 6.896], [3.803, 10.335, 13.161], [2.749, 7.837, 8.412], [1.814, 3.294, 6.331], [8.238, 7.453, 10.125], [3.929, 2.431, 13.604], [1.043, 7.635, 14.734], [5.483, 5.498, 12.773], [1.613, 6.219, 14.019], [6.019, 4.172, 6.719], [0.948, 5.666, 8.67], [7.758, 0.192, 10.746], [6.423, 0.093, 9.799], [9.992, 1.498, 7.818], [9.964, 8.244, 12.122], [1.41, 1.772, 5.92], [3.632, 4.004, 10.169], [2.364, 9.515, 6.446], [7.235, 5.285, 6.574], [4.742, 7.998, 13.171], [2.299, 3.342, 10.689], [0.825, 7.68, 10.082], [7.515, 2.008, 13.185], [5.314, 5.125, 11.227], [4.112, 3.984, 8.637], [5.928, 7.349, 8.584], [10.37, 1.303, 6.237], [6.6, 5.545, 10.41], [0.428, 2.637, 12.521], [1.483, 3.366, 7.929], [7.704, 9.418, 11.764], [4.443, 9.05, 10.863], [7.101, 3.565, 13.709], [3.845, 5.601, 10.646], [8.346, 4.826, 5.458], [4.278, 4.26, 15.758], [3.321, 5.284, 20.732], [10.32, 0.033, 20.729], [8.507, 1.335, 18.747], [6.819, 7.811, 20.541], [4.992, 3.875, 18.415], [3.991, 1.679, 16.546], [3.285, 7.994, 18.326], [5.031, 6.666, 18.856], [1.557, 1.528, 18.857], [6.753, 9.448, 16.818], [10.32, 3.81, 22.117], [1.43, 9.069, 17.926], [8.569, 2.516, 22.489], [9.691, 9.206, 16.003], [1.57, 1.147, 21.011], [3.552, 9.315, 16.596], [5.069, 7.769, 22.497], [3.321, 3.808, 22.114], [6.67, 1.492, 16.66], [5.072, 1.146, 21.011], [10.278, 4.21, 17.113], [1.532, 6.676, 18.886], [6.88, 4.16, 16.721], [3.319, 2.557, 20.528], [8.476, 0.158, 16.948], [5.114, 1.305, 18.874], [1.574, 4.956, 22.548], [3.32, 0.03, 20.726], [8.57, 6.402, 21.028], [1.569, 2.516, 22.482], [8.465, 3.853, 18.723], [1.466, 5.462, 17.023], [8.57, 10.213, 22.545], [10.321, 5.286, 20.736], [6.829, 8.105, 18.471], [10.319, 9.066, 22.124], [5.079, 10.497, 17.215], [5.792, 6.284, 14.993], [5.07, 2.515, 22.483], [10.313, 2.561, 20.53], [8.542, 5.338, 17.312], [5.071, 4.955, 22.547], [10.312, 8.078, 18.511], [10.311, 7.813, 20.542], [8.567, 7.77, 22.503], [8.697, 5.945, 15.153], [6.819, 2.559, 20.529], [6.918, 6.673, 17.15], [8.57, 1.149, 21.014], [6.776, 2.788, 18.347], [5.072, 6.398, 21.025], [6.822, 3.808, 22.116], [8.65, 9.247, 18.484], [5.013, 9.152, 18.718], [1.181, 5.063, 15.036], [5.148, 2.709, 15.181], [3.32, 9.064, 22.12], [6.822, 5.284, 20.733], [1.571, 10.211, 22.542], [10.265, 2.594, 18.325], [5.069, 10.211, 22.543], [1.567, 7.77, 22.495], [8.572, 4.957, 22.549], [5.207, 5.502, 17.065], [3.353, 2.53, 18.402], [6.82, 9.064, 22.123], [9.97, 1.533, 16.638], [1.57, 6.399, 21.025], [6.821, 0.031, 20.729], [3.318, 7.809, 20.54], [8.62, 6.663, 18.947], [1.572, 9.511, 15.828], [3.292, 6.51, 16.931], [10.254, 6.744, 16.982], [7.327, 5.539, 13.944], [0.096, 1.937, 14.395], [8.67, 1.439, 14.142], [9.718, 7.495, 15.294], [6.043, 1.24, 13.443], [3.21, 6.179, 13.998], [2.084, 3.954, 18.065]]}, "structure_after_r2SCAN": {"cell_angstrom": [10.5, 10.5, 28.0], "elements": "O Si Si Si O O O Si O O O Si Si O Si O Si Si Si O Si O O Si O O O Si Si O O O O O Si O O Si O O Si O O O O Si O O Si O O O O Si O Si O O O Si Si O O Si O O O O O O O O O O O O O O O Hf O O O Hf O O O Hf O O Hf O Hf O O O O Hf O O O Hf O O Hf O O Hf Hf Hf O O O Hf O Hf O O O O O Hf Hf Hf Hf O O O Hf Hf O O Hf O O O Hf Hf Hf O Hf O O O Sc O O Ga Sc O Ga O O O", "tags": "0011110000011011100100011010011000111010011111001101010011111000110111101221211111121212122121112112222112212112212122121212211112221222112122211111111111", "positions_angstrom": [[3.377, 3.662, 6.128], [4.443, 4.417, 7.112], [7.147, 6.53, 9.297], [4.346, 1.383, 12.486], [7.998, 7.156, 13.03], [0.884, 0.342, 14.483], [4.053, 10.207, 8.577], [3.452, 9.07, 7.574], [10.32, 10.194, 5.942], [0.429, 7.787, 7.225], [9.6, 4.135, 7.44], [3.594, 9.066, 12.354], [4.808, 10.363, 10.002], [0.727, 4.237, 5.484], [4.372, 6.555, 13.639], [4.348, 1.174, 10.868], [0.792, 7.756, 11.55], [1.226, 7.245, 8.573], [0.24, 4.218, 8.558], [0.785, 6.226, 12.132], [5.361, 7.169, 7.056], [0.87, 9.965, 8.396], [9.397, 2.346, 5.451], [8.369, 8.11, 11.742], [0.774, 1.302, 10.216], [4.699, 8.564, 6.67], [7.675, 1.676, 11.364], [9.644, 3.925, 5.853], [10.428, 0.563, 9.072], [2.089, 8.559, 12.093], [9.038, 0.024, 9.735], [4.219, 6.012, 6.989], [7.773, 5.666, 8.084], [6.551, 6.678, 6.064], [0.717, 2.761, 10.952], [4.789, 3.683, 11.127], [10.24, 3.685, 9.991], [0.819, 9.331, 6.896], [3.643, 10.514, 13.031], [2.749, 7.837, 8.412], [1.814, 3.294, 6.331], [8.108, 7.418, 10.266], [3.682, 2.549, 13.363], [0.666, 7.365, 14.432], [5.438, 6.126, 12.419], [1.316, 6.024, 13.668], [6.019, 4.172, 6.719], [0.948, 5.666, 8.67], [7.708, 0.231, 10.635], [6.389, 0.016, 9.709], [9.992, 1.498, 7.818], [9.926, 8.476, 12.016], [1.41, 1.772, 5.92], [3.517, 4.08, 10.129], [2.364, 9.515, 6.446], [7.235, 5.285, 6.574], [4.311, 8.135, 13.472], [2.192, 3.424, 10.663], [0.682, 7.799, 9.966], [7.307, 2.23, 12.869], [5.212, 5.252, 11.082], [4.112, 3.984, 8.637], [5.928, 7.349, 8.584], [10.37, 1.303, 6.237], [6.564, 5.395, 10.273], [0.306, 2.654, 12.469], [1.483, 3.366, 7.929], [7.614, 9.54, 11.755], [4.442, 9.09, 10.966], [6.908, 3.808, 12.987], [3.764, 5.709, 10.45], [8.346, 4.826, 5.458], [3.461, 3.807, 15.809], [2.883, 4.829, 20.331], [9.882, -0.422, 20.328], [8.08, 0.896, 18.418], [6.381, 7.356, 20.141], [4.588, 3.462, 18.189], [3.577, 1.26, 16.203], [2.769, 7.657, 17.952], [4.571, 6.254, 18.504], [1.176, 1.058, 18.458], [6.311, 8.961, 16.441], [9.883, 3.355, 21.717], [0.938, 8.68, 17.635], [8.131, 2.061, 22.088], [9.258, 8.795, 15.665], [1.132, 0.692, 20.611], [3.016, 8.99, 16.273], [4.631, 7.314, 22.097], [2.883, 3.353, 21.714], [6.273, 1.006, 16.365], [4.634, 0.69, 20.611], [9.866, 3.675, 16.482], [1.089, 6.238, 18.477], [6.222, 3.637, 16.21], [2.881, 2.102, 20.128], [8.03, -0.292, 16.678], [4.644, 0.865, 18.488], [1.136, 4.501, 22.148], [2.882, -0.425, 20.325], [8.132, 5.947, 20.628], [1.131, 2.061, 22.082], [8.042, 3.388, 18.188], [1.073, 5.017, 16.618], [8.132, 9.758, 22.145], [9.883, 4.831, 20.336], [6.372, 7.653, 18.086], [9.881, 8.61, 21.724], [4.637, 10.05, 16.831], [5.272, 5.835, 14.762], [4.632, 2.06, 22.083], [9.875, 2.106, 20.13], [8.149, 4.898, 16.854], [4.633, 4.5, 22.147], [9.858, 7.584, 18.109], [9.873, 7.358, 20.142], [8.13, 7.315, 22.103], [8.29, 5.542, 14.872], [6.381, 2.104, 20.128], [6.475, 6.14, 16.849], [8.132, 0.694, 20.614], [6.34, 2.318, 17.994], [4.634, 5.942, 20.625], [6.384, 3.353, 21.716], [8.185, 8.77, 18.155], [4.566, 8.71, 18.328], [0.899, 4.783, 14.583], [4.7, 2.512, 15.093], [2.882, 8.609, 21.72], [6.384, 4.829, 20.333], [1.133, 9.756, 22.142], [9.916, 2.183, 17.921], [4.631, 9.756, 22.143], [1.13, 7.314, 22.095], [8.134, 4.502, 22.149], [4.683, 5.099, 16.823], [2.902, 2.184, 18.011], [6.382, 8.608, 21.723], [9.609, 0.975, 16.376], [1.132, 5.944, 20.625], [6.383, -0.424, 20.328], [2.88, 7.354, 20.14], [8.246, 6.16, 18.53], [0.995, 9.31, 15.549], [2.841, 6.189, 16.564], [9.876, 6.27, 16.561], [6.96, 5.508, 13.647], [-0.168, 1.939, 14.286], [8.392, 1.75, 13.937], [9.251, 7.16, 14.773], [5.863, 1.426, 13.22], [2.923, 5.989, 13.513], [1.43, 3.504, 17.855]]}, "run_times": ["melt and quench of 2 cells with the learned potential PET-MAD, 64 runs (154 atoms): 1,962 to 5,348 s each on 4 vCPUs (AMD EPYC, Intel Xeon).", "r²SCAN relaxation, 128 runs (154 atoms): 89 to 797 s each on 16 vCPUs (AMD EPYC, Intel Xeon).", "HSE06 single point, 4 runs (154 atoms): 390 to 873 s each on 16 vCPUs (AMD EPYC, Intel Xeon)."]}